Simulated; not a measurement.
{"step": "Nb(CH3)2* → Nb(CH3)* + CH3*", "face": "NbSi₂(10-12)", "about": "Part of a network of reactions for the thermal atomic layer deposition of NbSi2 on itself. The slab was cut from the crystal at rev-vdW-DF2's lattice (a = 4.810, c = 6.607 Å), and is 7.6 Å thick, with its lowest 52% of atoms held and Si outermost. In rev-vdW-DF2 it had the lowest surface energy, by only 1 to 3%, of 24 endings of 6 low-index faces that aren't polar, each in its smallest cell, at chemical potentials midway between those of the film's equilibria with its two neighbouring solids. In rev-vdW-DF2's tests of this slab with Cl, CO and an adatom, a finer k-mesh than the energies' moved an energy of adsorption by up to 0.006 eV (0.5%), a wider cell (where the site was the same) by 0.01 eV (1.0%), and more held layers by 0.03 eV (2.5%), where the percentages are of those energies' mean size.", "method": "Plane-wave PAW DFT in our DFT code. rev-vdW-DF2 made the structures and vibrations, from starts that learned potentials proposed, and r²SCAN+rVV10, optB88-vdW and RPBE are single points on those structures. optB88-vdW is close kin to rev-vdW-DF2, so their agreement shows little, and RPBE has no dispersion, so it binds large fragments too weakly. A star marks what is adsorbed. Each fragment is alone in its cell on a clean face, where a film that grows is crowded and rough. Energies are electronic, with no zero-point energy unless they say so. The slab is Nb27Si60, with its lowest 45 atoms held, in a cell of 1.53 nm² by 25 Å, with a dipole correction. Its k-mesh is 2×2 shifted for structures and 3×3 shifted for energies, which are extrapolated from a Gaussian smearing of 0.2 eV. Each energy had a search for lower electronic states. rev-vdW-DF2's also tested for a magnet, and the other methods have spin only where it found one. Wavenumbers are with the slab held still, so by the reduced mass the stretch of a bond to one of its atoms is too low, by up to about half where that atom is much the lighter. Reactants and products are each at their lowest found, and apart, from runs that aren't among those timed here. Atoms count as bonded within 1.22 times the sum of their covalent radii plus 0.1 Å, and hollows of different stacking aren't told apart.", "search": "The learned potential PET-MAD began 18 scans and 40 guesses with the bonds half made, and refined the lowest, which it also tried at 24 other places. Another learned potential climbed from 32 copies of the lowest tops. A second search began from a low pose of Nb(CH3)2* that DFT had relaxed, and DFT also tried pulling that apart. DFT tried 4 of the lowest paths, and a lower one may exist. Moves between sites and conformers are taken to be faster than the step. One calculator jumped between all these structures, which is the likely cause of any warning on its trajectory's energy.", "known_errors": ["Against 15 barriers of small molecules on Ru, Rh, Ir and NiAl, derived from measurements (three are those of functionals that match molecular beams, one of them RPBE), the mean absolute error was 0.41 eV (46% of the mean size) in rev-vdW-DF2, 0.50 (55%) in r²SCAN+rVV10, 0.35 (39%) in optB88-vdW and 0.16 (18%) in RPBE. On average rev-vdW-DF2 put the 7 from the gas 0.56 eV (77%) too low, the 5 splittings on the surface 0.29 eV (31%) too low and the 3 recombinations 0.28 eV (22%) too high. In rev-vdW-DF2, 29 differences between them of over 0.2 eV (0.87 on average) were 58% off, and 86% had the right sign. So rev-vdW-DF2 missed our pass mark (0.2 eV and 25%, with differences under 50% off and 85% right in sign). RPBE met it. Trends between faces are barely tested. No measured case had a halogen, a precursor or a large ligand, or was on Mo or a silicide.", "In all 26 whole reactions that were checked against tabulated enthalpies (of metal halides, carbonyls and RuO₄), all four methods put the way from the gaseous precursor to the film too far uphill, by a mean 1.6 to 1.9 eV a molecule (47% to 57% of the mean size). Their spread doesn't show this error, and how it's shared among the steps is unknown.", "A random 162 steps were searched again on PET-MAD alone, about three times as hard and from another seed. In rev-vdW-DF2 its top was over 0.1 eV lower (about 14% of a typical barrier) in 24, and that much higher in 11. Only 10 of the lower ones were converged saddles that lead to the products, and those were at most 0.5 eV lower.", "As a test of the program alone, VASP made r²SCAN+rVV10 single points on the same structures for 1099 steps of smaller fragments without spin. Its barriers differed from our DFT code's by a mean 0.004 eV (0.6% of their mean size), and by at most 0.03."], "outcome": "The top is a saddle that was converged on DFT's forces, with a negative curvature along its mode. DFT relaxations from its two sides gave the structures before and after it. Those could stop at 0.05 eV/Å, so either may be a shelf and no true minimum. The Nb–C distance is already 2.84 Å in the minimum before this saddle, as such a bond is stretched in the reactant too.", "top_above_the_reactants_eV": {"rev-vdW-DF2": 0.12, "r²SCAN+rVV10": 0.11, "optB88-vdW": 0.06, "RPBE": -0.06, "range": "0.18 eV, of values near zero (0.06 eV without RPBE)"}, "reaction_energy_eV": {"rev-vdW-DF2": -0.41, "r²SCAN+rVV10": -0.51, "optB88-vdW": -0.42, "RPBE": -0.61, "range": "0.20 eV, 41% of their mean size (0.10 eV without RPBE)", "signs": "agree"}, "rates": {"about": "By transition-state theory, at kT/h over the highest in free energy of the top and the two sides, with no tunnelling, diffusion or count of equivalent paths. Where two fragments meet, a constant is per site, and is to be multiplied by both coverages. The adsorbate's atoms vibrate harmonically on a rigid slab, with imaginary modes and those under 50 cm⁻¹ raised to that, which understates the entropy of what is loosely bound.", "°C": [200, 300, 400], "forward": {"rev-vdW-DF2_zero_point_change_to_the_top_eV": -0.02, "rev-vdW-DF2_prefactor_over_the_top_at_300_°C_per_s": "1.4e+13", "log10_rate_constant_per_s": {"rev-vdW-DF2": [12.0, 12.3, 12.4], "r²SCAN+rVV10": [12.0, 12.3, 12.4], "optB88-vdW": [12.6, 12.7, 12.8], "RPBE": [13.0, 13.1, 13.1], "range": [1.0, 0.8, 0.7], "range_without_RPBE": [0.6, 0.4, 0.4]}}, "backward": {"rev-vdW-DF2_zero_point_change_to_the_top_eV": 0.03, "rev-vdW-DF2_prefactor_over_the_top_at_300_°C_per_s": "1.1e+12", "log10_rate_constant_per_s": {"rev-vdW-DF2": [6.1, 7.1, 7.8], "r²SCAN+rVV10": [5.1, 6.3, 7.1], "optB88-vdW": [6.6, 7.5, 8.2], "RPBE": [4.9, 6.2, 7.1], "range": [1.7, 1.3, 1.1], "range_without_RPBE": [1.5, 1.2, 1.1]}}}, "in_rev-vdW-DF2": {"apart": {"Nb(CH3)2*": "Nb to 2 Nb and 5 Si; C to 1 Si; C to 1 Nb", "Nb(CH3)*": "Nb to 2 Nb and 5 Si", "CH3*": "C to 1 Nb and 1 Si; H to 1 Nb"}, "along_the_path": {"before": {"eV_against_the_top_on_the_structures_mesh": -0.11, "parting_Nb1–C2_Å": 2.84, "bonded": "Nb to 2 Nb and 5 Si; C to 1 Si; C to 1 Nb"}, "top": {"eV_against_the_top_on_the_structures_mesh": 0.0, "parting_Nb1–C2_Å": 3.46, "bonded": "Nb to 2 Nb and 5 Si; C to 1 Si"}, "after": {"eV_against_the_top_on_the_structures_mesh": -0.22, "parting_Nb1–C2_Å": 3.62, "bonded": "Nb to 2 Nb and 5 Si; C to 1 Si"}}, "at_the_top": {"bonds_to_the_slab_Å": {"Nb1–Si(s)": [2.5, 2.53, 2.71, 2.72, 3.0], "Nb1–Nb(s)": [2.85, 3.3], "C2–Si(s)": [1.92]}, "own_bonds_Å": {"C2–H3": 1.1, "C2–H4": 1.1, "C2–H5": 1.1, "Nb1–C6": 2.22, "C6–H7": 1.11, "C6–H8": 1.11, "C6–H9": 1.1}, "bader_charge_e": -0.15, "bader_charges_e": {"Nb1": 0.92, "C2": -0.67, "H3": 0.02, "H4": -0.01, "H5": 0.03, "C6": -0.44, "H7": -0.01, "H8": -0.0, "H9": 0.01}, "work_function_eV": {"clean": 4.98, "with_it": 4.48}, "d_band_centre_of_the_bonded_atoms_when_clean_eV": 0.64, "largest_move_of_a_slab_atom_Å": 0.47, "wavenumbers_cm-1": "75i 95 107 112 151 180 206 216 230 370 496 514 549 709 736 1121 1206 1346 1379 1383 1399 2843 2912 2939 2987 3005 3017", "structure_Å": "Nb1 0.00 0.00 0.89; C2 3.27 0.29 2.00; H3 3.34 1.25 2.54; H4 2.65 -0.40 2.59; H5 4.27 -0.15 1.90; C6 0.20 1.60 2.41; H7 -0.77 1.41 2.92; H8 1.02 1.25 3.06; H9 0.29 2.69 2.32; Si(s) -0.24 -0.15 -1.63; Nb(s) 0.57 2.33 -0.66; Nb(s) -2.66 -1.09 -0.72; Si(s) 1.63 -1.55 -0.64; Si(s) 2.56 0.62 0.24; Si(s) -0.82 -2.75 0.00; Si(s) -1.94 1.32 0.02"}}, "notes": ["In RPBE the top lies below the reactants or the products, so the barrier is only the rise to the higher of those."], "notes_on_the_results": {"doubts": ["Nb(CH3)2* is 0.18 eV higher in rev-vdW-DF2 in the lowest pose found with no bond past the usual limit."]}, "run_times": ["a search for a fragment's poses with the learned potential PET-MAD (96 atoms): 1,080 s on 16 vCPUs (Intel Xeon).", "a search for a step's saddles with the learned potential PET-MAD, 2 runs (96 atoms): 1,935 to 2,112 s each on 16 vCPUs (Intel Xeon).", "rev-vdW-DF2 search for a saddle and its ends in our DFT code, with the learned potential PET-MAD choosing the steps, 4 runs (96 atoms): 601 to 9,458 s each on 16 vCPUs (AMD EPYC, Intel Xeon).", "rev-vdW-DF2 relaxation of a slab in our DFT code (87 atoms): 33 s on 16 vCPUs (AMD EPYC).", "rev-vdW-DF2 single point on a slab in our DFT code, with a search for lower electronic states, 3 runs (87 to 96 atoms): 16 to 708 s each on 16 vCPUs (AMD EPYC, Intel Xeon).", "r²SCAN+rVV10 single point on a slab in our DFT code, with a search for lower electronic states, 2 runs (87 to 96 atoms): 89 to 152 s each on 16 vCPUs (AMD EPYC).", "optB88-vdW single point on a slab in our DFT code, with a search for lower electronic states, 2 runs (87 to 96 atoms): 48 to 68 s each on 16 vCPUs (AMD EPYC).", "RPBE single point on a slab in our DFT code, with a search for lower electronic states, 2 runs (87 to 96 atoms): 24 to 58 s each on 16 vCPUs (AMD EPYC, Intel Xeon).", "searches for saddles and their ends with a learned potential, and not DFT (96 atoms): 11 s on one shared H100.", "rev-vdW-DF2 force constants of an adsorbate by finite differences in our DFT code, 2 runs (96 atoms): 1,288 to 1,382 s each on 16 vCPUs (Intel Xeon)."]}